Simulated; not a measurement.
{"formula": "SeF", "space_group": "P1", "property": "point defect", "of": {"defect": "Se vacancy", "site": ["Se", "1a", 0.3044, 0.6452, 0.4569]}, "method": {"name": "r²SCAN+rVV10 supercell at one k-point, searched from several starting structures in PBEsol, corrected for its size, and set against HSE06's band edges", "program": "VASP 6.6.1, with our DFT code for the band edges and the permittivity, and pydefect 0.10.1 for the correction", "known_error": "Seven anion vacancies' levels were 0.6 eV from measured ones on average; formation energies were 0.5 eV off for Schottky and Frenkel pairs, nearly all in halides, and a like calculation of neutral oxygen vacancies was 0.8 eV off."}, "notes": ["The remaining notes are on the crystal's structure and ground state.", "The gap of a halide in r²SCAN+rVV10 is typically 25 to 35% too narrow, by our tests."], "caution": "Some of these results are doubtful; see the notes after them.", "values": {"stable_charges": null, "transition_levels": null, "formation_energy_with_fermi_level_at_valence_band_top_eV": null, "formation_energy_with_fermi_level_in_mid_gap_eV": null}, "structure": {"cell": {"a": 4.84, "b": 4.476, "c": 8.126, "alpha": 85.95, "beta": 69.21, "gamma": 83.68}, "sites": [["Se", "1a", 0, 0, 0], ["Se", "1a", 0.3044, 0.6452, 0.4569], ["Se", "1a", 0.4995, 0.6561, 0.6843], ["Se", "1a", 0.8798, 0.9794, 0.5654], ["F", "1a", -0.0437, 0.36, 0.8847], ["F", "1a", 0.3178, 0.1296, 0.0058], ["F", "1a", 0.7604, 0.1733, 0.1858], ["F", "1a", 1.0683, 0.7006, 0.1444]], "relaxed_in": "r²SCAN+rVV10", "starting_structure": "a calculated one from the Alexandria database"}, "ground_state": {"method": "r²SCAN+rVV10", "program": "our DFT code", "energy_above_hull_meV_per_atom": 33, "magnetic_order": "none"}, "notes_on_the_results": {"notes": ["Charges from +2 to −2 were calculated, in a supercell of 48 atoms whose images lie 10.2 Å apart. There, at one mean-value k-point, away from Γ, VASP relaxed 15 defect structures with PBEsol, and then, with r²SCAN+rVV10, the best at each charge that the defect held. A relaxation stops, often at its first step in the second functional, once it is predicted to gain under 4 meV more in the first or 8 meV in the second, and that gain is counted. One that runs out of steps may have up to 50 meV left. The size correction (after Kumagai and Oba) uses a static permittivity of 4.7 to 7.3 by axis. Of two sites it is on the one that is lowest at a charge of 0, by 0.29 eV in PBEsol. Its other charges were started only there, and on another site its levels may differ. Of the four sites that Se has, only three were calculated.", "The band edges are HSE06's, by our DFT code, 2.6 eV apart. Aligned by the mean electrostatic potential, HSE06's valence-band top lies 0.25 eV below r²SCAN+rVV10's, and its conduction-band bottom 0.42 eV above r²SCAN+rVV10's, whose gap is 1.90 eV with the supercell's settings. Unless it is said below, a deep level stays put while those edges move, so its depth changes by that edge's shift.", "The defect's levels aren't settled, since at a charge of +2, +1 and −2 the whole cell rearranged. Started from the same rearrangement, the perfect supercell gains nothing that matters in PBEsol, so the rearrangement is the defect's own, and reaches too far for this cell.", "The study goes on without counting those runs of the defect, so none of the numbers below is settled. That leaves no calculated state at a charge of +2, +1 and −2, though one there may be stable. It may lie far lower, so any formation energy below may be far too high, and any charge beyond those that were calculated is a guess. As the Fermi level rises through the gap, the defect's charge goes from 0 to −1. (0/−1) lies 1.09 eV above the valence-band top and 1.49 eV below the conduction-band bottom.", "At a charge of 0, its 2 nearest Se (at first 2.35 Å away) move by 0.1 to 0.3 Å inwards, and two Se have formed a bond of 2.55 Å. At a charge of −1, with one unpaired electron and 62% of the atoms' spin on two Se, its 2 nearest Se (at first 2.35 Å away) move about 0.15 Å inwards, and two Se have formed a bond of 2.70 Å.", "Formation energy, not settled: 1.01 eV with the Fermi level in mid-gap (1.21 eV at the valence-band top and −0.28 eV at the conduction-band bottom), under the conditions of growth that favour the defect most, with a chemical potential, counted from the element at 0 K, of 0.00 eV for Se, in equilibrium with elemental Se. Where the energy is below zero, the defect would form until it had moved the Fermi level. These energies put the crystal 33 meV per atom above its competing phases of other formulas, so it is taken as level with them, which narrows the chemical potentials' range or fixes them.", "At a charge of 0 the defect can capture an electron from the conduction-band bottom, which frees 1.49 eV. Its luminescence isn't settled, since its levels aren't, so these numbers are only for information. The atoms then move, by 6.4 amu^½ Å in mass-weighted distance, and give 0.42 eV to phonons, so the emission peaks at 1.06 eV. Of that relaxation, 0.14 eV is the correction for the cell's size, mostly for the ions' polarisation beyond it. The motion and its forces are only those within the cell. By the forces that set off that motion, the phonons' mean energy is 21 meV, and so the Huang–Rhys factor is 20. That makes the band 0.22 eV wide at half its height in the cold, and 0.36 eV at 300 K. The two states' parabolas cross 0.67 eV up, which is the classical barrier to capture without light. Any error in HSE06's gap passes into these energies.", "At a charge of +2, +1 and −2 at least one starting structure didn't settle, or rearranged the whole cell, and is left out. It didn't settle on every site, so a lower one may have been missed.", "These further numbers aren't settled. States at a charge of +2, +1 and −2 aren't counted, since the whole cell rearranged. If they are counted, then by r²SCAN+rVV10's own states, at +2, +1, 0, −1 and −2, (+1/0) lies 0.23 eV above the valence-band top, (−1/−2) lies 1.27 eV below the conduction-band bottom and the uncounted state at a charge of +2 misses being stable by 0.52 eV.", "The remaining notes are on the crystal's structure and ground state.", "The crystal's relaxation moved far from the starting structure."]}, "run_times": {"this_property": ["Our DFT code, r²SCAN single point (8 atoms, 72 k-points): 16 s on 4 vCPUs (AMD EPYC).", "Our DFT code, r²SCAN single point (8 atoms, 270 k-points): 12 s on 16 vCPUs (AMD EPYC).", "Our DFT code, r²SCAN single point with band energies (8 atoms, 72 k-points, bands at 202 k-points): 16 s on 16 vCPUs (AMD EPYC).", "Our DFT code, r²SCAN single point with band energies, 2 runs (8 atoms, 72 k-points): 15 s (bands at 31 k-points) and 17 s (bands at 15 k-points) on 4 vCPUs (AMD EPYC).", "Our DFT code, HSE06 single point with band energies (8 atoms, 75 k-points, bands at 7 k-points): 2.7 min on 16 vCPUs (Intel Xeon).", "Our DFT code, r²SCAN single point with band energies (8 atoms, 120 k-points, bands at 4 k-points): 9 s on 4 vCPUs (AMD EPYC).", "Our DFT code, r²SCAN DFPT Γ-point phonons, permittivity and Born charges with their ground state (8 atoms, 90 k-points, further k-points of its own for the field's response): 36 s on 16 vCPUs (AMD EPYC).", "pydefect, finite-size charge corrections, 16 runs: 2 to 3 s each on 4 vCPUs, summing to 39 s.", "Its runs, timed or not, include those on the perfect crystal, and any on an element, but not those behind its hull of competing phases."]}}